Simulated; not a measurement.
{"material": "amorphous Al₀.₆Zr₀.₄O₁.₇ on Si", "family": "amorphous insulators on silicon, germanium and other cubic channels", "design": {"channel": "Si", "host": "Al", "guest": "Zr", "share": 0.4, "nitrogen": 0}, "what": "one cell of amorphous Al₀.₆Zr₀.₄O₁.₇", "formula": "Al24Zr16O68", "method": "Quenched from the melt with the learned potential PET-MAD, which also gave the vibrations, and relaxed with its cell in r²SCAN (our DFT code). The gap with vibrations is from one snapshot, so its difference from the gap at rest is noisy. A gap is at Γ. It passes over one filled level for every 20 anions, and up to as many empty ones that are spread over fewer than ten atoms. The optical permittivity is from r²SCAN in VASP.", "check_against_measurements": {"summary": "This method failed its check, against internal photoemission from one group on 12 channels and photoemission from seven groups on silicon. Between channels, a change in the insulator's conduction edge over the channel's valence edge was 0.68 eV off (root mean square), where 0.5 was allowed and predicting no change gives 0.70. A change of insulator was 0.69 eV off for electrons, against 0.64, and 0.87 for holes, against 0.92. Without silica, both were about twice as far off as predicting no change. Against internal photoemission, the conduction edges of insulators other than silica lay 0.5 eV too low on silicon, on average, and 0.5 eV too high on germanium. Barriers for holes were 0.7 eV too high on average, and Al₂O₃'s and HfO₂'s on silicon 0.9 to 2.3 eV too high. Nine of the alloy channels weren't compared, SiGe among them. The channel's gap, which the barrier for electrons subtracts, is unchecked, as are the density, the permittivity and the bonds.", "properties": {}}, "caveats": ["By our own rule, a cell is partly crystallised if its cations' strongest Bragg peak is over half a perfect crystal's. Glassy ones have 0.15 to 0.4 of it, and some lie between.", "The hybrid's gaps of these glasses can miss those of real films by about 2 eV either way. Silica's is 9.9 eV against a measured 8.9 (Afanas'ev and Stesmans, 2000)."], "quench_ps": 14.4, "partly_crystallised": false, "density_g_cm3": 4.136, "optical_permittivity_zz": 3.625, "gap_ev": {"r2scan": 4.171, "hse06": 5.303, "dielectric_dependent_pbe0": 6.333, "dielectric_dependent_pbe0_with_vibrations": 6.315}, "cations": {"Al": {"anions_around": 4.625, "median_bond_angstrom": 1.819}, "Zr": {"anions_around": 6.5, "median_bond_angstrom": 2.12}}, "largest_force_left_ev_angstrom": 0.033, "structure_from_learned_potential": {"lattice_angstrom": [[10.885, 0.0, 0.0], [0.0, 10.885, 0.0], [0.0, 0.0, 10.885]], "sites_fractional": [["Al", 0.0654, 0.9422, 0.1201], ["O", 0.7811, 0.8326, 0.4571], ["O", 0.2569, 0.261, 0.2695], ["Al", 0.2787, 0.0156, 0.6603], ["Zr", 0.857, 0.1004, 0.1154], ["O", 0.4137, 0.884, 0.1452], ["O", 0.3382, 0.1441, 0.5867], ["Zr", 0.2922, 0.5664, 0.4473], ["O", 0.3097, 0.4361, 0.5781], ["O", 0.8805, 0.4085, 0.9152], ["O", 0.0454, 0.7467, 0.4112], ["O", 0.9155, 0.0815, 0.5942], ["O", 0.8082, 0.2869, 0.1422], ["O", 0.3378, 0.7292, 0.9354], ["Zr", 0.3127, 0.7267, 0.7408], ["Al", 0.3049, 0.1773, 0.4172], ["Zr", 0.8103, 0.4024, 0.3158], ["O", 0.1591, 0.9524, 0.5645], ["Al", 0.1452, 0.1982, 0.9966], ["Al", 0.7971, 0.1953, 0.5907], ["O", 0.9233, 0.4872, 0.1575], ["Al", 0.6281, 0.3143, 0.133], ["Al", 0.9401, 0.3476, 0.0573], ["Zr", 0.5017, 0.7546, 0.0212], ["O", 0.615, 0.6022, 0.9597], ["O", 0.5781, 0.1481, 0.1346], ["O", 0.0927, 0.3186, 0.1113], ["Zr", 0.6487, 0.6584, 0.7781], ["O", 0.8097, 0.7076, 0.8799], ["O", 0.2154, 0.5407, 0.8313], ["O", 0.8674, 0.7027, 0.2162], ["O", 0.0235, 0.0945, 0.2164], ["Al", 0.033, 0.9955, 0.6746], ["Al", 0.7049, 0.4577, 0.5763], ["O", 0.7042, 0.4652, 0.7466], ["Zr", 0.7826, 0.6241, 0.0571], ["O", 0.8118, 0.3412, 0.529], ["O", 0.9524, 0.9768, 0.826], ["O", 0.1637, 0.2442, 0.4847], ["Zr", 0.7627, 0.8559, 0.253], ["Al", 0.5914, 0.1312, 0.9688], ["O", 0.1634, 0.8834, 0.2346], ["Al", 0.0557, 0.3698, 0.4753], ["Al", 0.7423, 0.3443, 0.8468], ["Zr", 0.9865, 0.7875, 0.8531], ["Zr", 0.6005, 0.0993, 0.3355], ["O", 0.6357, 0.2955, 0.9602], ["Al", 0.3335, 0.3454, 0.1449], ["O", 0.0847, 0.8175, 0.0104], ["O", 0.3706, 0.3403, 0.7814], ["Zr", 0.0194, 0.6056, 0.2747], ["Al", 0.093, 0.2362, 0.2529], ["Al", 0.553, 0.9316, 0.7477], ["O", 0.0569, 0.3843, 0.6385], ["Al", 0.5532, 0.5454, 0.2623], ["O", 0.9798, 0.6241, 0.704], ["O", 0.1496, 0.8015, 0.7729], ["O", 0.9781, 0.3096, 0.3452], ["O", 0.3518, 0.7544, 0.3771], ["O", 0.9006, 0.9182, 0.1239], ["O", 0.6608, 0.2838, 0.3142], ["O", 0.5763, 0.9178, 0.3166], ["O", 0.5982, 0.6954, 0.3519], ["O", 0.4677, 0.591, 0.7229], ["O", 0.304, 0.0261, 0.3445], ["O", 0.4624, 0.2167, 0.3983], ["O", 0.9323, 0.8568, 0.6324], ["O", 0.383, 0.9036, 0.7063], ["O", 0.4875, 0.3874, 0.1751], ["O", 0.5852, 0.8014, 0.628], ["Zr", 0.0355, 0.4795, 0.8062], ["O", 0.6898, 0.4956, 0.1748], ["O", 0.1919, 0.0471, 0.0648], ["Zr", 0.1938, 0.6436, 0.0173], ["Zr", 0.2021, 0.8547, 0.4138], ["O", 0.7432, 0.0633, 0.9666], ["O", 0.5576, 0.3769, 0.5814], ["O", 0.2461, 0.6966, 0.5701], ["O", 0.5632, 0.8078, 0.8549], ["O", 0.7364, 0.6267, 0.5874], ["O", 0.9076, 0.5411, 0.4211], ["O", 0.7708, 0.0429, 0.2742], ["O", 0.4681, 0.655, 0.1746], ["O", 0.0196, 0.6053, 0.9519], ["O", 0.5221, 0.0568, 0.849], ["O", 0.7826, 0.2117, 0.7562], ["Al", 0.539, 0.3594, 0.417], ["Al", 0.2853, 0.3909, 0.9102], ["O", 0.4406, 0.488, 0.3735], ["O", 0.1346, 0.4925, 0.3974], ["O", 0.2889, 0.4782, 0.0491], ["O", 0.6772, 0.7819, 0.1067], ["Al", 0.6488, 0.7379, 0.4979], ["O", 0.6635, 0.4805, 0.4103], ["Al", 0.8098, 0.0578, 0.8211], ["Al", 0.4411, 0.438, 0.6753], ["Zr", 0.2174, 0.2716, 0.6721], ["Al", 0.4749, 0.7904, 0.2784], ["O", 0.1578, 0.0973, 0.7381], ["O", 0.1408, 0.3165, 0.86], ["O", 0.9724, 0.182, 0.9875], ["O", 0.1776, 0.6351, 0.1984], ["Al", 0.7981, 0.9577, 0.5723], ["O", 0.7187, 0.9696, 0.7175], ["O", 0.3065, 0.2546, 0.0106], ["Zr", 0.923, 0.6917, 0.5453], ["Al", 0.2894, 0.9815, 0.1833], ["O", 0.6999, 0.0893, 0.5066]]}, "structure_after_r2scan": {"lattice_angstrom": [[10.966, 0.057, -0.121], [0.057, 10.904, 0.025], [-0.121, 0.025, 10.729]], "sites_fractional": [["Al", 0.0673, 0.9399, 0.1174], ["O", 0.7824, 0.834, 0.4574], ["O", 0.2593, 0.2601, 0.2713], ["Al", 0.279, 0.0152, 0.6649], ["Zr", 0.8621, 0.1018, 0.1192], ["O", 0.4124, 0.8849, 0.144], ["O", 0.338, 0.1429, 0.5903], ["Zr", 0.288, 0.5671, 0.4348], ["O", 0.3066, 0.4367, 0.5718], ["O", 0.8795, 0.4113, 0.9145], ["O", 0.043, 0.7479, 0.4101], ["O", 0.9166, 0.0823, 0.5978], ["O", 0.8081, 0.2872, 0.1432], ["O", 0.3374, 0.7264, 0.9341], ["Zr", 0.309, 0.7251, 0.738], ["Al", 0.3079, 0.1748, 0.4192], ["Zr", 0.8089, 0.4017, 0.3164], ["O", 0.1582, 0.9533, 0.567], ["Al", 0.1437, 0.199, 0.9969], ["Al", 0.7988, 0.1967, 0.5906], ["O", 0.9203, 0.4874, 0.1563], ["Al", 0.6277, 0.3127, 0.1322], ["Al", 0.9383, 0.3471, 0.0583], ["Zr", 0.501, 0.7575, 0.0191], ["O", 0.6133, 0.6036, 0.9569], ["O", 0.5748, 0.1483, 0.1319], ["O", 0.0904, 0.3176, 0.1139], ["Zr", 0.6468, 0.6603, 0.775], ["O", 0.8107, 0.7038, 0.8792], ["O", 0.2153, 0.5394, 0.8324], ["O", 0.867, 0.704, 0.2127], ["O", 0.0264, 0.0951, 0.2215], ["Al", 0.0356, 0.9954, 0.6792], ["Al", 0.7003, 0.4596, 0.5748], ["O", 0.7016, 0.4673, 0.7458], ["Zr", 0.7801, 0.6219, 0.0561], ["O", 0.8087, 0.3437, 0.5295], ["O", 0.9557, 0.9766, 0.8311], ["O", 0.1646, 0.2421, 0.4817], ["Zr", 0.764, 0.8567, 0.2495], ["Al", 0.5922, 0.1319, 0.9655], ["O", 0.166, 0.8817, 0.2347], ["Al", 0.0575, 0.3679, 0.476], ["Al", 0.7421, 0.3455, 0.846], ["Zr", 0.9856, 0.785, 0.8518], ["Zr", 0.6007, 0.0985, 0.3337], ["O", 0.6361, 0.2961, 0.958], ["Al", 0.3366, 0.342, 0.1483], ["O", 0.0878, 0.8137, 0.0118], ["O", 0.3699, 0.3442, 0.7817], ["Zr", 0.0178, 0.6048, 0.2736], ["Al", 0.0955, 0.2365, 0.2586], ["Al", 0.5556, 0.9334, 0.7457], ["O", 0.0584, 0.3815, 0.6392], ["Al", 0.5546, 0.5466, 0.2636], ["O", 0.9783, 0.6232, 0.7037], ["O", 0.1469, 0.7989, 0.7721], ["O", 0.9759, 0.3085, 0.3468], ["O", 0.3545, 0.7561, 0.3779], ["O", 0.9043, 0.9194, 0.1226], ["O", 0.6623, 0.2806, 0.3141], ["O", 0.5781, 0.9169, 0.3175], ["O", 0.5996, 0.6953, 0.3504], ["O", 0.4651, 0.5936, 0.7185], ["O", 0.3054, 0.0241, 0.3478], ["O", 0.4639, 0.2143, 0.3999], ["O", 0.9333, 0.8562, 0.6365], ["O", 0.3821, 0.8989, 0.7047], ["O", 0.4894, 0.384, 0.179], ["O", 0.588, 0.8068, 0.6262], ["Zr", 0.0357, 0.4794, 0.808], ["O", 0.6879, 0.495, 0.1726], ["O", 0.1896, 0.0467, 0.0641], ["Zr", 0.1983, 0.6427, 0.0229], ["Zr", 0.2028, 0.8525, 0.4177], ["O", 0.7438, 0.0649, 0.969], ["O", 0.5544, 0.3799, 0.5795], ["O", 0.242, 0.6953, 0.5631], ["O", 0.5663, 0.8109, 0.8549], ["O", 0.7344, 0.6278, 0.5851], ["O", 0.9034, 0.5448, 0.4176], ["O", 0.7696, 0.042, 0.2717], ["O", 0.4678, 0.6557, 0.1723], ["O", 0.0259, 0.6027, 0.9553], ["O", 0.521, 0.0597, 0.8433], ["O", 0.7841, 0.213, 0.7574], ["Al", 0.5369, 0.358, 0.4121], ["Al", 0.285, 0.3915, 0.9121], ["O", 0.4377, 0.4895, 0.3708], ["O", 0.1281, 0.4902, 0.3974], ["O", 0.2896, 0.476, 0.0546], ["O", 0.6753, 0.784, 0.1047], ["Al", 0.6496, 0.7434, 0.4958], ["O", 0.659, 0.4795, 0.4058], ["Al", 0.814, 0.0595, 0.825], ["Al", 0.4377, 0.4405, 0.6718], ["Zr", 0.2197, 0.2711, 0.6733], ["Al", 0.4753, 0.7911, 0.2788], ["O", 0.1608, 0.0969, 0.7437], ["O", 0.1414, 0.3167, 0.8607], ["O", 0.9702, 0.1839, 0.9857], ["O", 0.1826, 0.6306, 0.21], ["Al", 0.8001, 0.9588, 0.5753], ["O", 0.7221, 0.9707, 0.7209], ["O", 0.3052, 0.2534, 0.0126], ["Zr", 0.921, 0.693, 0.5424], ["Al", 0.2886, 0.9808, 0.1848], ["O", 0.703, 0.0898, 0.506]]}, "run_times": ["r²SCAN and HSE06 on the channel's crystal in our DFT code (8 atoms): 26 s on 16 vCPUs (Intel Xeon).", "melt, quench and vibrations of the glass with PET-MAD, 6 runs (108 atoms): 985 to 3,198 s each on 4 vCPUs (AMD EPYC, Intel Xeon).", "r²SCAN relaxation of the glass in our DFT code, 6 runs (108 atoms): 69 to 282 s each on 16 vCPUs (AMD EPYC, Intel Xeon).", "levels of the glass in our DFT code, once with HSE06 and twice with dielectric-dependent PBE0, 6 runs (108 atoms): 236 to 320 s each on 16 vCPUs (AMD EPYC).", "melt and quench of the insulator on the channel with PET-MAD, 10 runs (231 atoms): 804 to 1,503 s each on 16 vCPUs (AMD EPYC, Intel Xeon).", "r²SCAN relaxation of the stack in our DFT code, 10 runs (231 atoms): 102 to 413 s each on 16 vCPUs (AMD EPYC, Intel Xeon)."]}